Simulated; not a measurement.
{"formula": "Ca2MnFeO5", "space_group": "Pnma", "property": "surface energy and band edges", "of": {"face": "(1 0 0)", "termination": "2 O, with O at 0.73 Å beneath it as cut"}, "method": {"name": "r²SCAN+U (U = 1.7 eV on Mn and 2.5 eV on Fe) on a slab", "program": "dft"}, "notes": ["The cut breaks 19.1 Ca–O (2.43 to 2.97 Å), 4.8 Mn–O (1.91 Å) and 2.4 Fe–O (1.92 Å) bonds per nm², for the two new faces together.", "The slab is bare and stoichiometric. A learned potential (PET-OMat) chose its cut and starting positions, from which r²SCAN+U relaxed it.", "The remaining notes are on the crystal's structure and ground state.", "In our tests on oxides, the gap in r²SCAN with a U missed measured ones by 0.5 eV on average, and was about as often too wide as too narrow.", "r²SCAN+U can choose the wrong magnetic order, or give one to a crystal that really has none."], "caution": "Some of these results are doubtful; see the notes after them.", "structure": {"cell": {"a": 5.283, "b": 15.433, "c": 5.426}, "sites": [["Ca", "8d", 0.0228, 0.1109, 0.4804], ["Mn", "4a", 0, 0, 0], ["Fe", "4c", 0.0534, 0.25, 0.9404], ["O", "4c", 0.4121, 0.25, 0.8854], ["O", "8d", 0.0288, 0.6425, 0.9319], ["O", "8d", 0.226, 0.5142, 0.2749]], "relaxed_in": "r²SCAN+U (U = 1.7 eV on Mn and 2.5 eV on Fe)", "starting_structure": "a calculated one from the Materials Project", "slab": {"atoms": 72, "thickness_A": 10.6, "surface_cell": {"a": 5.43, "b": 15.43, "gamma": 90.0}}}, "values": {"surface_energy_J_per_m2": null, "ionisation_energy_eV": null, "electron_affinity_eV": null}, "ground_state": {"method": "r²SCAN+U", "program": "dft", "energy_above_hull_meV_per_atom": 6, "magnetic_order": "antiferromagnetic"}, "notes_on_the_results": {"notes": ["Those differ slightly, which adds to the error of any difference between the runs, and can by itself fail a check.", "More than 3.5 Å below the face, neighbouring atoms move 0.5 Å against each other as the slab relaxes, so it may no longer be a piece of this crystal. So its figures are unreliable, and none is given as a value.", "In the slab, the orbitals that have a U started from the crystal's own filling. The free atoms were slightly shaken. Some or all of the outer Mn ions ended in another filling than the crystal's. The outer ions' other fillings weren't searched, and one may lie lower."], "on_the_method": {"known_error": "None applies, since it gives no value."}}, "run_times": {"this_property": ["The learned potential PET-OMat, first guess at the structure, which DFT may not use (36 atoms): 10 s on 4 vCPUs (Intel Xeon).", "The learned potential PET-OMat, screening and relaxations of candidate slabs, 5 runs: from 1.8 min (at most 96 atoms, 1 face) to 9.7 min (at most 200 atoms, 10 faces) on 16 vCPUs (AMD EPYC), summing to 21 min.", "r²SCAN+U relaxation in a fixed cell, 5 runs (spin-polarised): from 80 s (36 atoms, 40 k-points, 5 steps) to 5.5 min (72 atoms, 6 k-points, cell with vacuum, 8 steps) on 16 vCPUs (AMD EPYC), summing to 16 min.", "r²SCAN+U single point, 10 runs (spin-polarised): from 19 s (36 atoms, 32 k-points) to 4.5 min (36 atoms, 572 k-points) on 16 vCPUs (AMD EPYC), summing to 16 min.", "r²SCAN+U single point with band energies, 2 runs (spin-polarised): 16 s (36 atoms, 18 k-points, bands at 1 k-point) and 7.8 min (108 atoms, 8 k-points, bands at 22 k-points, cell with vacuum) on 16 vCPUs (AMD EPYC).", "HSE06 single point with band energies (36 atoms, 18 k-points, bands at 4 k-points, spin-polarised): 2.2 min on 16 vCPUs (AMD EPYC).", "HSE06 single point (72 atoms, 3 k-points, spin-polarised, cell with vacuum): 64 min on 32 vCPUs (AMD EPYC).", "r²SCAN+U single point, with its SCF unconverged (72 atoms, 16 k-points, spin-polarised, cell with vacuum): 51 min on 16 vCPUs (AMD EPYC).", "r²SCAN+U single point, with its SCF unconverged, 4 runs (spin-polarised, cell with vacuum): from 24 min (108 atoms, 8 k-points) to 11 h (72 atoms, 16 k-points) on 32 vCPUs, summing to 20 h.", "r²SCAN+U single point (72 atoms, 16 k-points, spin-polarised, cell with vacuum): 19 min on 16 vCPUs (AMD EPYC).", "r²SCAN+U single point, 3 runs (spin-polarised, cell with vacuum): from 70 min (72 atoms, 110 k-points) to 13 h (108 atoms, 8 k-points) on 32 vCPUs (Intel Xeon), summing to 16 h.", "r²SCAN+U single point, out of memory, 2 runs (spin-polarised, cell with vacuum): 12 s (72 atoms, 110 k-points) and 37 s (108 atoms, 44 k-points) on 32 vCPUs.", "Together these used 1234 vCPU-hours.", "These runs were for 4 cuts of its faces together."]}}